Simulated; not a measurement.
{"formula": "Ni14CuAs", "space_group": "Amm2", "property": "electric field gradients and quadrupole couplings", "method": {"name": "r²SCAN", "program": "our DFT code", "known_error": "In our tests on 74 crystals, none a known magnet or with a U, 83 quadrupole couplings lay typically 10% from the measured ones, but small ones can be far off, and in four salts with nearly degenerate d orbitals Fe's Mössbauer splittings were mostly 1.6 to 3 times too large."}, "notes": ["The gradients are for atoms at rest. Vzz is the tensor's principal value of largest size. A coupling is the size of eQVzz/h, for the isotope's tabulated quadrupole moment Q (Stone, IAEA, INDC(NDS)-0833, 2021). A site's number counts its element's sites in the structure's order.", "The gradients are those of the magnetic state, whose order, uneven filling of the orbitals or slight distortion can give a site a gradient or an asymmetry that the structure's symmetry forbids. Where it makes a site's atoms differ, the largest is given. An NQR line leaves out the hyperfine field of that order, which would split it.", "The remaining notes are on the crystal's structure and ground state.", "r²SCAN can give a metal moments that are too large, or that the real one lacks, and can choose the wrong order."], "caution": "Some of these results are doubtful; see the notes after them.", "values": {"sites": {"Ni1": {"Vzz_1e21_V_per_m2": -0.82, "asymmetry": 0.63, "isotope": "61Ni", "quadrupole_coupling_size_MHz": 3.21, "highest_NQR_line_MHz": 1.71}, "Ni2": {"Vzz_1e21_V_per_m2": 2.17, "asymmetry": 0.48, "isotope": "61Ni", "quadrupole_coupling_size_MHz": 8.49, "highest_NQR_line_MHz": 4.41}, "Ni3": {"Vzz_1e21_V_per_m2": -1.37, "asymmetry": 0.29, "isotope": "61Ni", "quadrupole_coupling_size_MHz": 5.35, "highest_NQR_line_MHz": 2.71}, "Ni4": {"Vzz_1e21_V_per_m2": 1.27, "asymmetry": 0.2, "isotope": "61Ni", "quadrupole_coupling_size_MHz": 4.99, "highest_NQR_line_MHz": 2.51}, "Ni5": {"Vzz_1e21_V_per_m2": -0.91, "asymmetry": 0.94, "isotope": "61Ni", "quadrupole_coupling_size_MHz": 3.57, "highest_NQR_line_MHz": 2.04}, "Ni6": {"Vzz_1e21_V_per_m2": -2.82, "asymmetry": 0.97, "isotope": "61Ni", "quadrupole_coupling_size_MHz": 11.1, "highest_NQR_line_MHz": 6.34}, "Ni7": {"Vzz_1e21_V_per_m2": 1.36, "asymmetry": 0.76, "isotope": "61Ni", "quadrupole_coupling_size_MHz": 5.35, "highest_NQR_line_MHz": 2.92}, "Cu": {"Vzz_1e21_V_per_m2": 4.19, "asymmetry": 0.49, "Vzz_axis": "along b (towards a neighbouring As)", "isotope": "63Cu", "quadrupole_coupling_size_MHz": 22.3, "highest_NQR_line_MHz": 11.6}, "As": {"Vzz_1e21_V_per_m2": 2.48, "asymmetry": 0.21, "isotope": "75As", "quadrupole_coupling_size_MHz": 18.7, "highest_NQR_line_MHz": 9.4}}}, "structure": {"cell": {"a": 8.121, "b": 4.972, "c": 8.537}, "sites": [["Ni", "2a", 0, 0, 0], ["Ni", "2a", 0, 0, 0.5004], ["Ni", "4c", 0.2458, 0, 0.1675], ["Ni", "4c", 0.2479, 0, 0.6674], ["Ni", "4d", 0, 0.2494, 0.7502], ["Ni", "4e", 0.5, 0.2499, 0.0848], ["Ni", "8f", 0.2472, 0.2495, 0.4182], ["Cu", "2b", 0.5, 0, 0.3346], ["As", "2b", 0.5, 0, 0.8369]], "relaxed_in": "r²SCAN", "starting_structure": "a calculated one from the Alexandria database"}, "ground_state": {"method": "r²SCAN", "program": "our DFT code", "energy_above_hull_meV_per_atom": 55, "magnetic_order": "ferromagnetic"}, "notes_on_the_results": {"notes": ["By Löwdin's projections, Cu's d orbitals hold 9.74 electrons, and dxy + dx²−y² − (dxz + dyz)/2 − dz² is +0.05, with z along the axis of Vzz. These counts move charge from anions to cations, so they compare only between sites with like neighbours, and to about 0.03 electron. A positive imbalance makes Vzz more positive, but uneven p orbitals, which aren't counted, often outweigh it.", "The gradient at Ni1, Ni2, Ni3, Ni4, Ni5, Ni6 and Ni7 is less sure than the known error says. In our repeats of gradients over 0.3 × 10²¹ V/m² that passed our other checks, our DFT code's and VASP's sizes differed by over a quarter at 17 of 48 sites of Ni and 12 of 44 of Ir, against 4% of all others.", "At Ni1, Ni2, Ni3, Ni4, Ni5, Ni6, Ni7 and As, a coarser mesh of k-points may change the gradient by up to a quarter, or by 0.04 × 10²¹ V/m² where it is small.", "Where the asymmetry is near 1, Vzz's sign and axis say little."]}, "run_times": {"this_property": ["Our DFT code, r²SCAN single point with electric field gradients, 2 runs (16 atoms, spin-polarised): 4.2 min (480 k-points) and 9.7 min (1,080 k-points) on 16 vCPUs (Intel Xeon).", "Our DFT code, r²SCAN single point (16 atoms, 1,296 k-points, spin-polarised): 12 min on 16 vCPUs (Intel Xeon).", "Together these used 6.9 vCPU-hours."]}}